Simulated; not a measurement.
{"step": "SiCl2CH3* → SiClCH3* + Cl*", "face": "CsCl-type RuSi(110)", "about": "Part of a network of reactions for the thermal atomic layer deposition of RuSi on itself. The slab was cut from the crystal at rev-vdW-DF2's lattice (a = 2.931 Å), and is 6.3 Å thick, with its lowest 50% of atoms held and Ru and Si outermost. In rev-vdW-DF2 it had the lowest surface energy of 8 endings of 5 low-index faces that aren't polar, each in its smallest cell, at chemical potentials midway between those of the film's equilibria with its two neighbouring solids. In rev-vdW-DF2's tests of this slab with Cl, CO and an adatom, a finer k-mesh than the energies' moved an energy of adsorption by up to 0.03 eV (1.5%), a wider cell (where the site was the same) by 0.02 eV (1.1%), and more held layers by 0.04 eV (2.2%), where the percentages are of those energies' mean size. The film is taken to be this form of the crystal, though it may grow in another, or be amorphous.", "method": "Plane-wave PAW DFT in our DFT code. rev-vdW-DF2 made the structures and vibrations, from starts that learned potentials proposed, and r²SCAN+rVV10, optB88-vdW and RPBE are single points on those structures. optB88-vdW is close kin to rev-vdW-DF2, so their agreement shows little, and RPBE has no dispersion, so it binds large fragments too weakly. A star marks what is adsorbed. Each fragment is alone in its cell on a clean face, where a film that grows is crowded and rough. Energies are electronic, with no zero-point energy unless they say so. The slab is Ru32Si32, with its lowest 32 atoms held, in a cell of 0.97 nm² by 25 Å, with a dipole correction. Its k-mesh is 2×2 shifted for structures and 3×3 for energies, which are extrapolated from a Gaussian smearing of 0.2 eV. Each energy had a search for lower electronic states. rev-vdW-DF2's also tested for a magnet, and the other methods have spin only where it found one. Wavenumbers are with the slab held still, so by the reduced mass the stretch of a bond to one of its atoms is too low, by up to about half where that atom is much the lighter. Reactants and products are each at their lowest found, and apart, from runs that aren't among those timed here. Atoms count as bonded within 1.22 times the sum of their covalent radii plus 0.1 Å, and hollows of different stacking aren't told apart.", "search": "The learned potential PET-MAD began 18 scans and 40 guesses with the bonds half made, and refined the lowest, which it also tried at 24 other places. Another learned potential climbed from 32 copies of the lowest tops. DFT tried 5 of the lowest paths, and a lower one may exist. Moves between sites and conformers are taken to be faster than the step. One calculator jumped between all these structures, which is the likely cause of any warning on its trajectory's energy.", "known_errors": ["Against 15 barriers of small molecules on Ru, Rh, Ir and NiAl, derived from measurements (three are those of functionals that match molecular beams, one of them RPBE), the mean absolute error was 0.41 eV (46% of the mean size) in rev-vdW-DF2, 0.50 (55%) in r²SCAN+rVV10, 0.35 (39%) in optB88-vdW and 0.16 (18%) in RPBE. On average rev-vdW-DF2 put the 7 from the gas 0.56 eV (77%) too low, the 5 splittings on the surface 0.29 eV (31%) too low and the 3 recombinations 0.28 eV (22%) too high. In rev-vdW-DF2, 29 differences between them of over 0.2 eV (0.87 on average) were 58% off, and 86% had the right sign. So rev-vdW-DF2 missed our pass mark (0.2 eV and 25%, with differences under 50% off and 85% right in sign). RPBE met it. Trends between faces are barely tested. No measured case had a halogen, a precursor or a large ligand, or was on Mo or a silicide.", "A random 162 steps were searched again on PET-MAD alone, about three times as hard and from another seed. In rev-vdW-DF2 its top was over 0.1 eV lower (about 14% of a typical barrier) in 24, and that much higher in 11. Only 10 of the lower ones were converged saddles that lead to the products, and those were at most 0.5 eV lower.", "As a test of the program alone, VASP made r²SCAN+rVV10 single points on the same structures for 1099 steps of smaller fragments without spin. Its barriers differed from our DFT code's by a mean 0.004 eV (0.6% of their mean size), and by at most 0.03."], "outcome": "The top is a saddle that was converged on DFT's forces, with a negative curvature along its mode. DFT relaxations from its two sides gave the structures before and after it. Those could stop at 0.05 eV/Å, so either may be a shelf and no true minimum.", "top_above_the_reactants_eV": {"rev-vdW-DF2": 0.69, "r²SCAN+rVV10": 0.78, "optB88-vdW": 0.73, "RPBE": 0.78, "range": "0.09 eV, 12% of their mean size (0.09 eV without RPBE)"}, "reaction_energy_eV": {"rev-vdW-DF2": 0.47, "r²SCAN+rVV10": 0.57, "optB88-vdW": 0.54, "RPBE": 0.51, "range": "0.10 eV, 19% of their mean size (0.10 eV without RPBE)", "signs": "agree"}, "rates": {"about": "By transition-state theory, at kT/h over the highest in free energy of the top and the two sides, with no tunnelling, diffusion or count of equivalent paths. Where two fragments meet, a constant is per site, and is to be multiplied by both coverages. The adsorbate's atoms vibrate harmonically on a rigid slab, with imaginary modes and those under 50 cm⁻¹ raised to that, which understates the entropy of what is loosely bound.", "°C": [200, 300, 400], "forward": {"rev-vdW-DF2_zero_point_change_to_the_top_eV": -0.02, "rev-vdW-DF2_prefactor_over_the_top_at_300_°C_per_s": "4.8e+12", "log10_rate_constant_per_s": {"rev-vdW-DF2": [5.5, 6.8, 7.7], "r²SCAN+rVV10": [4.5, 6.0, 7.0], "optB88-vdW": [5.0, 6.4, 7.3], "RPBE": [4.6, 6.0, 7.0], "range": [1.0, 0.8, 0.7], "range_without_RPBE": [1.0, 0.8, 0.7]}}, "backward": {"rev-vdW-DF2_zero_point_change_to_the_top_eV": 0.01, "rev-vdW-DF2_prefactor_over_the_top_at_300_°C_per_s": "1.0e+12", "log10_rate_constant_per_s": {"rev-vdW-DF2": [9.7, 10.1, 10.4], "r²SCAN+rVV10": [9.7, 10.1, 10.4], "optB88-vdW": [9.8, 10.2, 10.5], "RPBE": [9.1, 9.6, 10.0], "range": [0.7, 0.6, 0.5], "range_without_RPBE": [0.1, 0.1, 0.1]}}}, "in_rev-vdW-DF2": {"apart": {"SiCl2CH3*": "Si to 1 Ru; Cl to 1 Ru", "SiClCH3*": "Si to 2 Ru and 1 Si", "Cl*": "Cl to 2 Ru"}, "along_the_path": {"before": {"eV_against_the_top_on_the_structures_mesh": -0.69, "parting_Si5–Cl7_Å": 2.24, "bonded": "Si to 1 Ru; Cl to 1 Ru"}, "top": {"eV_against_the_top_on_the_structures_mesh": 0.0, "parting_Si5–Cl7_Å": 2.77, "bonded": "Si to 2 Ru; Cl to 1 Ru"}, "after": {"eV_against_the_top_on_the_structures_mesh": -0.11, "parting_Si5–Cl7_Å": 3.31, "bonded": "Si to 2 Ru; Cl to 2 Ru"}}, "at_the_top": {"bonds_to_the_slab_Å": {"Si5–Ru(s)": [2.38, 2.63], "Cl7–Ru(s)": [2.47]}, "own_bonds_Å": {"C1–H2": 1.1, "C1–H3": 1.1, "C1–H4": 1.1, "C1–Si5": 1.88, "Si5–Cl6": 2.1}, "bader_charge_e": -0.13, "bader_charges_e": {"C1": -0.71, "H2": 0.03, "H3": 0.05, "H4": 0.03, "Si5": 1.73, "Cl6": -0.74, "Cl7": -0.5}, "work_function_eV": {"clean": 5.14, "with_it": 5.19}, "d_band_centre_of_the_bonded_atoms_when_clean_eV": -1.33, "largest_move_of_a_slab_atom_Å": 0.2, "wavenumbers_cm-1": "81i 48 55 92 114 136 161 169 204 235 282 470 681 749 783 1224 1383 1389 2935 3011 3045", "structure_Å": "C1 0.00 0.00 3.28; H2 -0.60 0.82 2.86; H3 0.56 0.36 4.15; H4 -0.68 -0.80 3.60; Si5 1.16 -0.73 2.00; Cl6 2.54 -1.80 3.16; Cl7 2.68 1.57 2.31; Ru(s) 2.19 0.71 0.05; Ru(s) 0.46 -1.67 -0.08"}}, "run_times": ["a search for a fragment's poses with the learned potential PET-MAD (71 atoms): 135 s on 16 vCPUs (AMD EPYC).", "a search for a step's saddles with the learned potential PET-MAD (71 atoms): 431 s on 16 vCPUs (Intel Xeon).", "rev-vdW-DF2 search for a saddle and its ends in our DFT code, with the learned potential PET-MAD choosing the steps, 2 runs (71 atoms): 210 to 551 s each on 16 vCPUs (AMD EPYC).", "rev-vdW-DF2 relaxation of a slab in our DFT code (64 atoms): 22 s on 16 vCPUs (AMD EPYC).", "rev-vdW-DF2 single point on a slab in our DFT code, with a search for lower electronic states, 3 runs (64 to 71 atoms): 13 to 164 s each on 16 vCPUs (AMD EPYC).", "r²SCAN+rVV10 single point on a slab in our DFT code, with a search for lower electronic states, 2 runs (64 to 71 atoms): 79 to 85 s each on 16 vCPUs (AMD EPYC).", "optB88-vdW single point on a slab in our DFT code, with a search for lower electronic states, 2 runs (64 to 71 atoms): 22 to 28 s each on 16 vCPUs (AMD EPYC).", "RPBE single point on a slab in our DFT code, with a search for lower electronic states, 2 runs (64 to 71 atoms): 19 to 27 s each on 16 vCPUs (AMD EPYC).", "searches for saddles and their ends with a learned potential, and not DFT (71 atoms): 19 s on one shared H100.", "rev-vdW-DF2 force constants of an adsorbate by finite differences in our DFT code, 2 runs (71 atoms): 152 to 256 s each on 16 vCPUs (AMD EPYC)."]}